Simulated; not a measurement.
{"formula": "CaZrRh2", "space_group": "P4/mmm", "property": "electric field gradients and quadrupole couplings", "method": {"name": "r²SCAN", "program": "dft", "known_error": "In our tests on 74 crystals, 83 quadrupole couplings of various elements lay typically 10% from the measured ones, and within 25% four times in five, though small ones can be far off."}, "notes": ["The gradients are for atoms at rest. Vzz is the tensor's principal value of largest size. A coupling is the size of eQVzz/h, for the isotope's tabulated quadrupole moment Q (Stone, IAEA, INDC(NDS)-0833, 2021)."], "caution": "Some of these results are doubtful; see the notes after them.", "structure": {"cell": {"a": 3.283, "c": 6.999}, "sites": [["Ca", "1a", 0, 0, 0], ["Zr", "1b", 0, 0, 0.5], ["Rh", "2h", 0.5, 0.5, 0.2852]], "relaxed_in": "r²SCAN", "starting_structure": "a calculated one from the Alexandria database"}, "values": {"sites": {"Ca": {"Vzz_1e21_V_per_m2": -1.69, "asymmetry": 0.0, "Vzz_axis": "along c", "isotope": "43Ca", "quadrupole_coupling_size_MHz": 1.67, "highest_NQR_line_MHz": 0.357}, "Zr": {"Vzz_1e21_V_per_m2": 1.31, "asymmetry": 0.0, "isotope": "91Zr", "quadrupole_coupling_size_MHz": 5.56, "highest_NQR_line_MHz": 1.67}, "Rh": {"Vzz_1e21_V_per_m2": -0.88, "asymmetry": 0.0}}}, "ground_state": {"method": "r²SCAN", "program": "dft", "energy_above_hull_meV_per_atom": 0, "magnetic_order": "none"}, "notes_on_the_results": {"notes": ["At Zr and Rh, a coarser mesh of k-points may change the gradient by up to a quarter, or by 0.04 × 10²¹ V/m² where it is small."]}, "run_times": {"this_property": ["r²SCAN single point with electric field gradients (4 atoms, 12,672 k-points): 14 s on 16 vCPUs (AMD EPYC).", "r²SCAN single point with electric field gradients (4 atoms, 5,184 k-points): 22 s on 4 vCPUs (AMD EPYC).", "Together these used 5.2 vCPU-minutes."]}}